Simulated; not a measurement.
{"material": "amorphous SiO₂/largely crystalline HfO₂ with an oxide layer of 50% Ge and 50% Ho", "family": "dipole layers between amorphous silica and largely crystalline hafnia", "design": {"dopant": "Ho", "codopant": "Ge", "share": 50}, "added_cations_1e14_per_cm2": {"Ge": 3.63, "Ho": 3.63}, "method": "Learned potentials made this structure. NEP89 quenched the two films, and PET-MAD relaxed them, and then, with every mass set to 25 u, melted the middle of the stack at 5000 K, held it at 3200 K for 4.5 ps, cooled it to 1400 K in 9 ps and then to 100 K, and relaxed it. r²SCAN in our DFT code at 500 eV (PAW, Γ point, dipole correction) then relaxed it for up to 12 steps, towards 0.12 eV/Å. Atoms tagged 0 stayed where the potentials put them, and those tagged 2 moved as one body. The undoped stacks' and crystalline oxides' values were calculated beforehand in our DFT code, with the same PAW files. A threshold shift is the vacuum step of a blank, which is the same stack with a layer of HfO₂, less this stack's. The learned potential is poor for open 4f shells, so it melted Y in place of Ho, and only the DFT relaxation tells the two apart. There Ho is trivalent, with its 4f electrons held in the core, so their levels are left out of the gap.", "check_against_measurements": "This method missed its check: for six elements, differences between mean shifts were 0.32 V off, where 0.25 was allowed and predicting no change gives 0.44. That supports a large change's direction, and not its size. The other quantities are unchecked. No measured shift was compared for Ge. No measured shift was compared for Ho.", "limits": "There is no silicon channel, gate metal or fixed charge, and the layer was put at the interface by hand. The potentials have no explicit long-range electrostatics. PET-MAD's energies favour large dipoles more than r²SCAN's do, so it probably exaggerates differences between layers. The slab's free faces can set its gap. The melt's height is fixed by an assumed volume for each oxide, which the added thickness mostly repeats.", "note": "This is one small glass. Its step scatters from glass to glass by 0.6 to 1.2 V, depending on the layer, so only the mean of many is a prediction. A state's shares are as our DFT code divides it among the atoms, and another division would give other shares.", "caution": "Some of these results are doubtful; see the notes after them.", "zero_of_the_shifts": "The blank only adds HfO₂ to HfO₂, which should shift nothing, yet its vacuum step lies 0.26 ± 0.05 V from that of the stack with no layer, for an unknown cause. So the zero of these shifts is unsure by about that much, and those from the blank were mostly more negative than the measured ones. This layer's mean shift is negative from the blank and positive from the stack with no layer, so the calculation doesn't show which way it moves a threshold.", "threshold_shift_of_all_cells_V": {"mean": -0.225, "standard_error": 0.069, "cells": 126, "mean_from_the_stack_with_no_layer": 0.033}, "r2SCAN": {"vacuum_step_hafnia_less_silica_eV": -1.611, "slab_gap_eV": 4.182, "highest_filled_state_shares": {"O": 0.95, "Si": 0.03, "Hf": 0.0, "Ho": 0.02, "Ge": 0.0}, "lowest_empty_state_shares": {"O": 0.4, "Si": 0.0, "Hf": 0.6, "Ho": 0.0, "Ge": 0.0}, "threshold_shift_V": 0.229, "largest_force_left_eV_per_angstrom": 0.052, "dopants": {"Ge": {"effective_coordination_number": 3.95, "oxygen_bond_angstrom": 1.757, "share_of_its_oxygens_on_Si": 0.2, "share_of_its_oxygens_on_Hf": 0.53}, "Ho": {"effective_coordination_number": 5.86, "oxygen_bond_angstrom": 2.275, "share_of_its_oxygens_on_Si": 0.1, "share_of_its_oxygens_on_Hf": 0.75}}, "Si_O_Si_bridges": 45, "oxygens_on_one_Si": 6, "O_O_bonds": 0}, "structure_from_the_learned_potentials": {"cell_angstrom": [10.5, 10.5, 29.0], "elements": "O O O O O O O O Si O Si O O O Si O Si O O Si O Si O O Si Si Si O O O Si O O O Si O Si O O O Si O O O O O O O O Si Si Si Si O Si O O O O Si O O Si O Si O Si O O O Si Si Hf O O Hf Hf O O O O Hf O O O O O Hf O Hf O O O O Hf O O Hf O Hf O Hf O O O O O O Hf O O O O Hf Hf Hf O Hf O O Hf O O O Hf O Hf O O O Hf Hf O O Hf O Hf O O O Hf O Hf O Ho Ho O O Ge O O O O Ho Ge O O O O O Ge Ho O Ge O O", "tags": "0010101011011011001010000001111001010101011010001010001011110011101010112121222212122121111211212112121222112222121121221121221221221121111212111111111111111111111111", "positions_angstrom": [[5.346, 7.885, 5.433], [6.791, 5.822, 5.834], [8.723, 9.882, 9.823], [0.037, 2.566, 6.649], [6.511, 5.522, 12.698], [3.437, 4.273, 8.068], [9.017, 5.186, 12.319], [1.665, 0.792, 5.681], [3.102, 8.982, 11.126], [7.038, 1.346, 10.284], [1.586, 2.216, 6.443], [7.504, 4.913, 10.117], [10.436, 3.239, 11.573], [2.336, 8.826, 7.179], [8.248, 0.839, 9.336], [1.546, 3.222, 9.668], [7.77, 0.373, 6.282], [4.191, 5.452, 5.809], [7.367, 3.112, 12.126], [1.474, 7.513, 7.656], [5.109, 1.707, 12.153], [8.383, 5.905, 6.103], [7.542, 0.557, 7.877], [5.347, 9.317, 7.629], [9.937, 8.491, 5.893], [5.214, 8.133, 8.744], [2.143, 9.734, 5.818], [2.929, 3.502, 14.909], [8.358, 9.355, 14.514], [3.597, 8.35, 12.533], [10.487, 3.087, 9.973], [5.153, 6.782, 7.829], [8.458, 3.424, 7.968], [2.559, 2.326, 12.526], [2.932, 2.97, 8.883], [6.717, 8.103, 9.555], [5.375, 6.476, 6.232], [10.052, 0.178, 16.102], [8.534, 5.994, 7.728], [2.286, 0.669, 16.667], [9.028, 3.075, 6.47], [7.248, 0.484, 12.793], [9.99, 4.56, 9.454], [8.937, 9.77, 5.982], [9.498, 7.536, 10.256], [9.098, 7.178, 5.356], [3.725, 9.862, 5.377], [1.899, 6.135, 6.876], [9.611, 1.778, 9.518], [8.52, 4.809, 8.838], [8.132, 8.474, 10.349], [2.922, 4.879, 6.637], [5.168, 9.394, 6.001], [10.449, 7.977, 7.347], [7.374, 9.432, 13.235], [0.84, 8.941, 5.114], [4.03, 8.403, 9.855], [1.503, 8.596, 11.058], [7.178, 9.586, 18.067], [1.838, 3.056, 13.828], [6.382, 10.398, 5.568], [2.355, 1.893, 7.829], [0.607, 7.319, 10.52], [3.884, 2.407, 10.049], [6.698, 1.68, 11.839], [8.192, 1.866, 5.774], [3.639, 1.649, 11.498], [2.261, 3.598, 5.845], [1.457, 7.032, 9.17], [8.988, 4.465, 5.618], [0.056, 4.759, 12.176], [7.542, 4.712, 11.798], [4.01, 2.456, 23.461], [0.566, 4.849, 16.236], [2.721, 4.209, 23.831], [5.877, 7.984, 18.329], [1.344, 4.208, 22.361], [0.222, 9.458, 22.064], [8.002, 5.951, 21.87], [7.996, 9.453, 21.87], [9.478, 5.992, 18.206], [4.006, 9.456, 23.462], [8.852, 6.13, 14.899], [5.475, 5.957, 22.063], [5.16, 7.706, 23.882], [6.811, 4.123, 20.193], [2.748, 9.456, 21.878], [5.552, 4.21, 18.398], [8.275, 2.378, 15.11], [0.289, 4.283, 18.25], [0.668, 2.035, 14.43], [7.966, 7.705, 23.822], [6.901, 0.71, 20.277], [0.805, 6.029, 11.479], [1.343, 7.709, 22.363], [9.638, 9.381, 18.305], [2.715, 0.706, 23.833], [2.942, 9.208, 19.66], [1.625, 7.688, 20.241], [4.012, 5.956, 23.459], [9.322, 4.013, 19.685], [6.595, 4.208, 22.356], [9.439, 0.931, 19.78], [10.407, 7.709, 23.886], [5.162, 4.207, 23.884], [2.718, 7.709, 23.834], [10.153, 7.859, 16.508], [4.172, 7.548, 19.568], [9.255, 9.456, 23.454], [2.752, 5.96, 21.878], [0.224, 2.458, 22.065], [5.471, 9.458, 22.066], [4.199, 4.232, 19.983], [9.257, 2.457, 23.454], [4.206, 0.683, 16.938], [8.433, 9.017, 16.467], [5.158, 0.707, 23.886], [2.938, 2.628, 19.759], [7.965, 0.709, 23.819], [10.405, 0.707, 23.883], [0.175, 7.612, 18.662], [3.657, 9.435, 15.242], [7.968, 4.209, 23.832], [6.822, 7.937, 20.114], [6.588, 0.708, 22.354], [7.999, 2.465, 21.871], [8.262, 9.617, 19.812], [0.227, 5.959, 22.07], [10.409, 4.206, 23.885], [7.112, 2.713, 17.948], [1.342, 0.708, 22.361], [9.256, 5.955, 23.457], [1.605, 4.286, 20.224], [1.555, 6.02, 18.252], [6.591, 7.708, 22.353], [6.59, 5.98, 18.476], [2.993, 5.872, 19.66], [4.446, 9.673, 18.255], [2.142, 0.642, 19.984], [2.75, 2.454, 21.879], [8.178, 5.864, 19.749], [5.472, 2.458, 22.065], [8.043, 2.372, 19.767], [7.838, 8.575, 11.943], [0.555, 0.776, 18.222], [1.501, 9.281, 15.792], [6.873, 7.716, 16.484], [4.034, 5.412, 17.768], [10.421, 6.323, 15.512], [1.647, 2.761, 18.309], [4.36, 2.228, 18.281], [5.782, 1.297, 15.867], [1.012, 4.45, 13.46], [6.693, 6.067, 14.781], [6.875, 2.617, 16.152], [6.052, 8.649, 13.793], [1.483, 7.066, 15.022], [6.114, 4.212, 16.126], [4.441, 6.714, 14.832], [9.919, 2.573, 17.259], [4.364, 8.306, 14.099], [2.877, 5.415, 15.852], [3.22, 0.105, 11.177], [9.892, 1.9, 15.62], [1.702, 9.022, 18.062], [9.305, 7.654, 20.127]]}, "structure_after_r2SCAN": {"cell_angstrom": [10.5, 10.5, 29.0], "elements": "O O O O O O O O Si O Si O O O Si O Si O O Si O Si O O Si Si Si O O O Si O O O Si O Si O O O Si O O O O O O O O Si Si Si Si O Si O O O O Si O O Si O Si O Si O O O Si Si Hf O O Hf Hf O O O O Hf O O O O O Hf O Hf O O O O Hf O O Hf O Hf O Hf O O O O O O Hf O O O O Hf Hf Hf O Hf O O Hf O O O Hf O Hf O O O Hf Hf O O Hf O Hf O O O Hf O Hf O Ho Ho O O Ge O O O O Ho Ge O O O O O Ge Ho O Ge O O", "tags": "0010101011011011001010000001111001010101011010001010001011110011101010112121222212122121111211212112121222112222121121221121221221221121111212111111111111111111111111", "positions_angstrom": [[5.346, 7.885, 5.433], [6.791, 5.822, 5.834], [8.76, 9.894, 9.764], [0.037, 2.566, 6.649], [6.562, 5.696, 12.617], [3.437, 4.273, 8.068], [9.022, 5.137, 12.301], [1.665, 0.792, 5.681], [3.124, 8.987, 11.098], [7.132, 1.447, 10.232], [1.586, 2.216, 6.443], [7.501, 4.943, 10.095], [10.42, 3.204, 11.549], [2.336, 8.826, 7.179], [8.304, 0.858, 9.294], [1.575, 3.237, 9.696], [7.77, 0.373, 6.282], [4.191, 5.452, 5.809], [7.237, 3.204, 12.126], [1.474, 7.513, 7.656], [5.163, 1.547, 12.067], [8.383, 5.905, 6.103], [7.542, 0.557, 7.877], [5.347, 9.317, 7.629], [9.937, 8.491, 5.893], [5.214, 8.133, 8.744], [2.143, 9.734, 5.818], [3.129, 3.644, 14.744], [8.63, 9.471, 14.33], [3.743, 8.418, 12.481], [10.509, 3.075, 9.949], [5.153, 6.782, 7.829], [8.458, 3.424, 7.968], [2.685, 2.396, 12.414], [2.932, 2.97, 8.883], [6.731, 8.115, 9.532], [5.375, 6.476, 6.232], [10.303, 0.285, 15.932], [8.534, 5.994, 7.728], [2.543, 0.821, 16.425], [9.028, 3.075, 6.47], [7.426, 0.577, 12.698], [9.994, 4.55, 9.446], [8.937, 9.77, 5.982], [9.529, 7.537, 10.183], [9.098, 7.178, 5.356], [3.725, 9.862, 5.377], [1.899, 6.135, 6.876], [9.693, 1.755, 9.44], [8.52, 4.809, 8.838], [8.171, 8.482, 10.273], [2.922, 4.879, 6.637], [5.168, 9.394, 6.001], [10.449, 7.977, 7.347], [7.565, 9.531, 13.128], [0.84, 8.941, 5.114], [4.027, 8.4, 9.83], [1.536, 8.558, 11.11], [7.524, 9.734, 17.833], [2.018, 3.151, 13.712], [6.382, 10.398, 5.568], [2.355, 1.893, 7.829], [0.624, 7.319, 10.504], [3.943, 2.388, 9.982], [6.744, 1.719, 11.78], [8.192, 1.866, 5.774], [3.697, 1.621, 11.411], [2.261, 3.598, 5.845], [1.494, 7.051, 9.17], [8.988, 4.465, 5.618], [0.062, 4.734, 12.128], [7.526, 4.773, 11.763], [4.406, 2.595, 23.193], [0.809, 4.98, 16.01], [3.117, 4.348, 23.563], [6.21, 8.141, 18.101], [1.741, 4.347, 22.093], [0.618, 9.598, 21.797], [8.398, 6.09, 21.603], [8.393, 9.592, 21.602], [9.8, 6.141, 17.961], [4.403, 9.595, 23.194], [9.133, 6.361, 14.677], [5.872, 6.096, 21.796], [5.557, 7.845, 23.614], [7.168, 4.245, 19.929], [3.145, 9.596, 21.611], [5.884, 4.332, 18.166], [8.548, 2.503, 14.897], [0.606, 4.413, 18.013], [0.91, 2.081, 14.303], [8.363, 7.844, 23.555], [7.262, 0.859, 20.015], [0.781, 6.016, 11.434], [1.74, 7.848, 22.095], [10.006, 9.512, 18.095], [3.112, 0.846, 23.565], [3.289, 9.346, 19.38], [1.992, 7.819, 19.974], [4.408, 6.095, 23.191], [9.662, 4.169, 19.446], [6.992, 4.347, 22.088], [9.797, 1.07, 19.546], [10.803, 7.848, 23.618], [5.559, 4.346, 23.616], [3.115, 7.848, 23.567], [10.491, 7.996, 16.289], [4.509, 7.684, 19.286], [9.651, 9.595, 23.186], [3.148, 6.099, 21.61], [0.621, 2.598, 21.797], [5.867, 9.598, 21.798], [4.547, 4.353, 19.744], [9.653, 2.596, 23.187], [4.465, 0.797, 16.645], [8.764, 9.126, 16.262], [5.554, 0.847, 23.618], [3.274, 2.758, 19.475], [8.361, 0.848, 23.551], [10.802, 0.846, 23.615], [0.524, 7.742, 18.428], [3.914, 9.571, 15.113], [8.364, 4.349, 23.564], [7.181, 8.065, 19.866], [6.984, 0.847, 22.086], [8.395, 2.604, 21.603], [8.626, 9.766, 19.561], [0.624, 6.098, 21.802], [10.806, 4.345, 23.617], [7.398, 2.813, 17.688], [1.738, 0.847, 22.093], [9.653, 6.094, 23.189], [1.957, 4.437, 19.953], [1.898, 6.153, 17.962], [6.987, 7.847, 22.085], [6.895, 6.115, 18.241], [3.343, 5.997, 19.384], [4.778, 9.835, 18.005], [2.472, 0.776, 19.724], [3.146, 2.593, 21.611], [8.507, 6.014, 19.485], [5.869, 2.598, 21.798], [8.41, 2.509, 19.487], [7.94, 8.611, 11.865], [0.887, 0.903, 17.994], [1.757, 9.432, 15.566], [7.177, 7.848, 16.285], [4.345, 5.503, 17.53], [10.717, 6.47, 15.271], [1.957, 2.892, 18.055], [4.654, 2.347, 17.999], [6.016, 1.457, 15.564], [1.103, 4.48, 13.35], [6.957, 6.212, 14.659], [7.125, 2.739, 15.901], [6.259, 8.779, 13.739], [1.793, 7.194, 14.805], [6.432, 4.359, 15.89], [4.707, 6.834, 14.767], [10.182, 2.679, 17.096], [4.586, 8.395, 14.001], [3.125, 5.546, 15.685], [3.163, 0.113, 11.104], [10.125, 2.0, 15.461], [2.038, 9.162, 17.796], [9.663, 7.781, 19.892]]}, "notes_on_the_results": {"known_limit": "Where our DFT code holds a lanthanide's 4f shell in the core, it uses pslibrary's PAW files with an added f projector. That projector was set by agreement with VASP, so a repeat in VASP isn't wholly independent. "}, "run_times": ["melt and quench of 2 cells with the learned potential PET-MAD, 64 runs (166 atoms): 2,345 to 5,804 s each on 4 vCPUs (AMD EPYC, Intel Xeon).", "r²SCAN relaxation in our DFT code, 127 runs (166 atoms): 104 to 1,293 s each on 16 vCPUs (AMD EPYC, Intel Xeon).", "HSE06 single point in our DFT code, 4 runs (166 atoms): 643 to 992 s each on 16 vCPUs (AMD EPYC)."]}